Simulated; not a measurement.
{"material": "amorphous Y₂O₃ on monolayer WS₂", "family": "amorphous insulators on monolayer channels", "design": {"channel": "WS2", "host": "Y", "guest": null, "share": 0.5, "nitrogen": 0}, "what": "one periodic stack of partly crystallised Y₂O₃ and monolayer WS₂, with two interfaces", "formula": "W12Y44H8O70S24", "method": "A stack is periodic, with one perfect trigonal prismatic sheet of 12 formula units between the two faces of a film of the insulator. The film was melted and quenched alone by the learned potential PET-MAD, with every mass set to 25 u, and four hydrogens on each face, which extra anions balance (two H₂O in an oxide). Restraints kept it within 21 Å, the anions apart, and each hydrogen on an anion near its face. That potential, with D3's dispersion, laid the sheet on the film and set the stack's height. Then r²SCAN+rVV10 relaxed its atoms for up to about eight steps at Γ, and r²SCAN at one other k-point lined up the sheet and the film's middle by the potentials at their atoms. The insulator's edges are medians over 6 cells of the glass alone, which PET-MAD quenched and r²SCAN relaxed. They are from PBE0 with 1/ε∞ of exact exchange, in one snapshot of PET-MAD's zero-point and 300 K vibrations. The sheet is cut from the 2H crystal, as r²SCAN+rVV10 relaxes that. Its edges are the free sheet's in HSE06, each moved as spin–orbit coupling moves r²SCAN's. The code is our DFT code, but for the crystal, the spin–orbit shifts and the glass's ε∞, which are VASP's.", "check_against_measurements": {"summary": "This method failed its check, against 20 barriers for holes by photoemission on MoS₂ and WS₂ of one or more layers. A change of insulator was 1.31 eV off (root mean square), where 0.5 was allowed and predicting no change gives 1.28. The values were 1.0 eV off, and the worst, one each of TiO₂ and ZnO, 2.5 eV. Three changes of channel on silica were 0.95 eV off, against 0.57. Six conduction edges by internal photoemission were from 0.4 eV too low to 1.4 eV too high. These figures are from before hydrogen was tethered to the anions in the melt. The channel's gap, which the barrier for electrons subtracts, is unchecked, as are the density, the permittivity and the bonds.", "properties": {}}, "caveats": ["The barriers rest on the dipoles of the film's faces, which the potential and the assumed amount of hydrogen set, and the standard errors leave that out. The potential feels no long-range field, and nothing keeps a film unpolarised. So a stack's barriers are for the film's middle, between faces whose own can differ by 2 eV. An insulator that is grown on a sheet may meet it quite differently, and its screening of the sheet's gap isn't included.", "A stack has a gap if r²SCAN gives it over 0.3 eV at its one k-point. The others are averaged in, and the mean is unsound if they are the majority.", "By our own rule, a cell is partly crystallised if its cations' strongest Bragg peak is over half a perfect crystal's. Glassy ones have 0.15 to 0.4 of it, and some lie between.", "The hybrid's gaps of these glasses can miss those of real films by about 2 eV either way. Silica's is 9.9 eV against a measured 8.9 (Afanas'ev and Stesmans, 2000).", "The quick quench leaves defects in some films, such as molecules of water, or silicon with under four anions."], "caution": "Some of these results are doubtful; see the notes after them.", "against_photoemission": "In this design's mean, the barrier for holes is 1.70 eV below one group's measured value.", "this_stack": {"electron_barrier_ev": 2.912, "hole_barrier_ev": null, "r2scan_gap_at_one_k_point_ev": 1.625}, "mean_of_all_stacks": {"electron_barrier_ev": 3.091, "hole_barrier_ev": null, "percent_with_a_gap": 100.0}, "partly_crystallised": true, "strongest_bragg_peak_of_the_cations": 0.708, "closest_pair_across_without_hydrogen": {"atoms": "S–O", "angstrom": 2.86}, "hydrogens_on_no_anion": 0, "quench_ps": 14.4, "structure_from_learned_potential": {"lattice_angstrom": [[10.97, 0.0, 0.0], [-5.485, 9.5, 0.0], [0.0, 0.0, 26.399]], "sites_fractional": [["W", 0.1898, 0.6797, 0.0523], ["S", 0.8565, 0.3466, 0.9921], ["S", 0.857, 0.3472, 0.1105], ["W", 0.3579, 0.0151, 0.0522], ["S", 0.0228, 0.6794, 0.9929], ["S", 0.0222, 0.6804, 0.1107], ["W", 0.19, 0.1809, 0.0507], ["S", 0.8583, 0.848, 0.9912], ["S", 0.8568, 0.8471, 0.1094], ["W", 0.3569, 0.5135, 0.0506], ["S", 0.0237, 0.1811, 0.9916], ["S", 0.0239, 0.1805, 0.1101], ["W", 0.5267, 0.8474, 0.0521], ["S", 0.19, 0.5153, 0.9921], ["S", 0.1908, 0.5134, 0.1106], ["W", 0.5233, 0.3467, 0.0508], ["S", 0.191, 0.0126, 0.9922], ["S", 0.1892, 0.0141, 0.1103], ["W", 0.6901, 0.6797, 0.0501], ["S", 0.3568, 0.3468, 0.9913], ["S", 0.357, 0.3474, 0.1098], ["W", 0.8575, 0.0146, 0.0508], ["S", 0.5241, 0.6813, 0.9912], ["S", 0.5237, 0.6788, 0.1097], ["W", 0.6902, 0.1799, 0.0515], ["S", 0.3608, 0.8486, 0.9954], ["S", 0.3575, 0.8474, 0.1111], ["W", 0.8555, 0.5128, 0.0513], ["S", 0.5233, 0.179, 0.9922], ["S", 0.5241, 0.1816, 0.1107], ["W", 0.0232, 0.8465, 0.0513], ["S", 0.6901, 0.5128, 0.9914], ["S", 0.6893, 0.5138, 0.1098], ["W", 0.0237, 0.3472, 0.0512], ["S", 0.6902, 0.0138, 0.9922], ["S", 0.692, 0.0143, 0.1109], ["O", 0.3592, 0.3039, 0.4013], ["Y", 0.6585, 0.0365, 0.7824], ["O", 0.1729, 0.1737, 0.4988], ["Y", 0.0583, 0.8994, 0.4695], ["O", 0.4778, 0.5207, 0.3147], ["Y", 0.017, 0.087, 0.7928], ["Y", 0.8939, 0.5185, 0.6576], ["O", 0.41, 0.1585, 0.3278], ["O", 0.439, 0.7226, 0.3845], ["O", 0.6717, 0.5896, 0.7774], ["Y", 0.6864, 0.6848, 0.2883], ["O", 0.1361, 0.0201, 0.2902], ["O", 0.9141, 0.9572, 0.5424], ["O", 0.8009, 0.9934, 0.8337], ["O", 0.1513, 0.6689, 0.3411], ["O", 0.5242, 0.1491, 0.7523], ["O", 0.1539, 0.066, 0.8523], ["Y", 0.6151, 0.3742, 0.7489], ["Y", 0.334, 0.0703, 0.8054], ["O", 0.4476, 0.949, 0.8221], ["Y", 0.8156, 0.2823, 0.4453], ["O", 0.0351, 0.6725, 0.6013], ["O", 0.1964, 0.0738, 0.7449], ["Y", 0.4188, 0.94, 0.4924], ["O", 0.5914, 0.8149, 0.7649], ["O", 0.3431, 0.4264, 0.583], ["Y", 0.19, 0.4691, 0.6247], ["Y", 0.0708, 0.8712, 0.8887], ["Y", 0.3975, 0.609, 0.5269], ["Y", 0.5378, 0.4997, 0.626], ["Y", 0.3284, 0.6418, 0.3061], ["O", 0.3449, 0.132, 0.6178], ["Y", 0.293, 0.2666, 0.3224], ["Y", 0.8995, 0.6201, 0.803], ["Y", 0.4583, 0.5371, 0.4012], ["Y", 0.2615, 0.9251, 0.3368], ["O", 0.9078, 0.8566, 0.7622], ["O", 0.2685, 0.709, 0.5013], ["O", 0.7891, 0.1303, 0.5843], ["O", 0.3035, 0.8938, 0.6887], ["O", 0.3537, 0.7146, 0.6176], ["O", 0.8778, 0.1676, 0.7485], ["O", 0.0019, 0.4269, 0.4063], ["O", 0.5266, 0.1833, 0.4901], ["Y", 0.8861, 0.8053, 0.5998], ["Y", 0.7202, 0.7611, 0.7121], ["Y", 0.0001, 0.185, 0.5468], ["Y", 0.0218, 0.3571, 0.329], ["O", 0.6055, 0.9873, 0.6828], ["O", 0.872, 0.6996, 0.52], ["O", 0.399, 0.9588, 0.4084], ["O", 0.0826, 0.9261, 0.646], ["Y", 0.6665, 0.2362, 0.5676], ["O", 0.0554, 0.5374, 0.8354], ["O", 0.1446, 0.8252, 0.8079], ["O", 0.1682, 0.4427, 0.2605], ["Y", 0.2158, 0.6298, 0.4196], ["O", 0.0434, 0.6854, 0.4447], ["O", 0.5738, 0.6044, 0.4733], ["Y", 0.2866, 0.7334, 0.8283], ["Y", 0.2176, 0.169, 0.6702], ["Y", 0.3819, 0.4811, 0.7623], ["Y", 0.142, 0.2759, 0.4321], ["O", 0.4443, 0.3202, 0.8104], ["O", 0.418, 0.869, 0.2997], ["O", 0.7616, 0.622, 0.659], ["O", 0.8042, 0.3974, 0.7817], ["Y", 0.736, 0.8243, 0.4938], ["Y", 0.2455, 0.8777, 0.6057], ["Y", 0.4127, 0.7687, 0.7015], ["O", 0.6822, 0.1578, 0.3842], ["O", 0.49, 0.0139, 0.5844], ["O", 0.6861, 0.6968, 0.2111], ["Y", 0.0954, 0.8514, 0.7225], ["O", 0.8712, 0.7205, 0.3294], ["Y", 0.4962, 0.1068, 0.6718], ["O", 0.86, 0.7271, 0.8671], ["O", 0.2108, 0.7823, 0.8998], ["O", 0.2878, 0.4905, 0.459], ["O", 0.5756, 0.384, 0.5625], ["O", 0.9329, 0.1885, 0.4701], ["O", 0.5642, 0.8634, 0.5127], ["Y", 0.8595, 0.1517, 0.6656], ["O", 0.0943, 0.4395, 0.555], ["O", 0.4338, 0.3475, 0.6974], ["O", 0.9895, 0.6218, 0.7275], ["O", 0.7115, 0.4296, 0.4171], ["O", 0.7993, 0.9178, 0.6503], ["Y", 0.9459, 0.9456, 0.3536], ["Y", 0.9169, 0.5849, 0.373], ["O", 0.6254, 0.7026, 0.5766], ["O", 0.1356, 0.9653, 0.393], ["Y", 0.5071, 0.2061, 0.4016], ["O", 0.826, 0.3993, 0.5168], ["O", 0.4842, 0.6134, 0.6891], ["Y", 0.6119, 0.8975, 0.5985], ["O", 0.0753, 0.2217, 0.6319], ["O", 0.0024, 0.4008, 0.6753], ["Y", 0.3545, 0.2018, 0.5396], ["O", 0.4427, 0.6208, 0.845], ["O", 0.2371, 0.9543, 0.5266], ["O", 0.8539, 0.4116, 0.3122], ["O", 0.8709, 0.8836, 0.4303], ["O", 0.7262, 0.8812, 0.3233], ["O", 0.2656, 0.6098, 0.756], ["O", 0.0573, 0.1852, 0.3522], ["O", 0.1645, 0.3186, 0.7666], ["Y", 0.6959, 0.5012, 0.495], ["Y", 0.5776, 0.9397, 0.3566], ["Y", 0.0358, 0.5947, 0.5246], ["O", 0.2345, 0.4603, 0.3603], ["Y", 0.6985, 0.7691, 0.8326], ["O", 0.6981, 0.3032, 0.6514], ["Y", 0.0219, 0.4124, 0.7585], ["H", 0.7595, 0.3335, 0.3165], ["H", 0.6942, 0.6938, 0.1753], ["H", 0.1138, 0.9981, 0.2549], ["H", 0.1426, 0.4378, 0.2254], ["H", 0.2585, 0.7891, 0.9312], ["H", 0.4792, 0.3644, 0.8428], ["H", 0.4132, 0.5648, 0.8755], ["H", 0.0215, 0.4895, 0.8672]]}, "structure_after_r2scan": {"lattice_angstrom": [[10.97, 0.0, 0.0], [-5.485, 9.5, 0.0], [0.0, 0.0, 26.399]], "sites_fractional": [["W", 0.202, 0.6868, 0.053], ["S", 0.8681, 0.3532, 0.993], ["S", 0.869, 0.3534, 0.1119], ["W", 0.3694, 0.0207, 0.0533], ["S", 0.0345, 0.6855, 0.9936], ["S", 0.0346, 0.6863, 0.1123], ["W", 0.2018, 0.1866, 0.052], ["S", 0.869, 0.8535, 0.9928], ["S", 0.8691, 0.8537, 0.1112], ["W", 0.3687, 0.5203, 0.0522], ["S", 0.0356, 0.1872, 0.9925], ["S", 0.0361, 0.1873, 0.1116], ["W", 0.5375, 0.8534, 0.0534], ["S", 0.2021, 0.5215, 0.9929], ["S", 0.2022, 0.5196, 0.112], ["W", 0.5357, 0.3536, 0.0525], ["S", 0.2028, 0.0192, 0.9929], ["S", 0.2016, 0.0205, 0.112], ["W", 0.7016, 0.6857, 0.0523], ["S", 0.3691, 0.3536, 0.9928], ["S", 0.3681, 0.3533, 0.1117], ["W", 0.8694, 0.021, 0.0521], ["S", 0.5358, 0.6873, 0.9928], ["S", 0.5351, 0.6851, 0.112], ["W", 0.7021, 0.1864, 0.0527], ["S", 0.3723, 0.8547, 0.9956], ["S", 0.3695, 0.8534, 0.1128], ["W", 0.8675, 0.5196, 0.0526], ["S", 0.5353, 0.1864, 0.9933], ["S", 0.5362, 0.1877, 0.1124], ["W", 0.0356, 0.853, 0.0526], ["S", 0.7016, 0.5195, 0.9927], ["S", 0.7016, 0.5201, 0.1122], ["W", 0.0357, 0.3536, 0.0522], ["S", 0.702, 0.0199, 0.9931], ["S", 0.7038, 0.0208, 0.1124], ["O", 0.3464, 0.2872, 0.4056], ["Y", 0.6508, 0.0328, 0.7812], ["O", 0.1505, 0.1636, 0.5035], ["Y", 0.0661, 0.8794, 0.463], ["O", 0.4708, 0.5128, 0.317], ["Y", 0.013, 0.0907, 0.7941], ["Y", 0.89, 0.5178, 0.6559], ["O", 0.4025, 0.1591, 0.3272], ["O", 0.4312, 0.7117, 0.3858], ["O", 0.6608, 0.5834, 0.7753], ["Y", 0.6739, 0.6736, 0.2888], ["O", 0.1333, 0.0233, 0.2874], ["O", 0.8489, 0.9592, 0.5549], ["O", 0.7948, 0.9914, 0.8339], ["O", 0.1353, 0.6221, 0.3394], ["O", 0.5192, 0.1469, 0.749], ["O", 0.1525, 0.0633, 0.8522], ["Y", 0.608, 0.3712, 0.7424], ["Y", 0.3305, 0.0721, 0.8007], ["O", 0.4415, 0.9513, 0.822], ["Y", 0.8039, 0.2786, 0.4468], ["O", 0.0198, 0.6734, 0.5976], ["O", 0.1824, 0.0742, 0.7431], ["Y", 0.422, 0.9397, 0.4918], ["O", 0.5817, 0.8107, 0.7656], ["O", 0.3389, 0.4222, 0.583], ["Y", 0.1914, 0.4647, 0.6278], ["Y", 0.0746, 0.8621, 0.8811], ["Y", 0.41, 0.6147, 0.5282], ["Y", 0.5359, 0.4919, 0.6252], ["Y", 0.328, 0.6269, 0.3089], ["O", 0.356, 0.1407, 0.6127], ["Y", 0.2823, 0.2708, 0.3232], ["Y", 0.8862, 0.6188, 0.7983], ["Y", 0.4508, 0.5226, 0.405], ["Y", 0.2704, 0.932, 0.3305], ["O", 0.8956, 0.8471, 0.764], ["O", 0.2701, 0.7065, 0.5013], ["O", 0.7877, 0.1576, 0.5927], ["O", 0.2992, 0.8998, 0.6874], ["O", 0.3193, 0.7024, 0.6188], ["O", 0.8742, 0.1701, 0.7515], ["O", 0.0031, 0.4042, 0.411], ["O", 0.5318, 0.1792, 0.4884], ["Y", 0.8785, 0.8062, 0.5991], ["Y", 0.7084, 0.7562, 0.7109], ["Y", 0.9881, 0.1883, 0.5503], ["Y", 0.0212, 0.3563, 0.3315], ["O", 0.6057, 0.9848, 0.6838], ["O", 0.8743, 0.7364, 0.5145], ["O", 0.3949, 0.9607, 0.406], ["O", 0.0836, 0.929, 0.6417], ["Y", 0.6529, 0.2431, 0.5666], ["O", 0.0489, 0.5497, 0.8352], ["O", 0.1427, 0.8272, 0.805], ["O", 0.1835, 0.4073, 0.2657], ["Y", 0.2107, 0.613, 0.4216], ["O", 0.0278, 0.6573, 0.4471], ["O", 0.5843, 0.6207, 0.471], ["Y", 0.2864, 0.7326, 0.8249], ["Y", 0.2198, 0.1653, 0.6662], ["Y", 0.3765, 0.4796, 0.7618], ["Y", 0.1201, 0.2624, 0.4351], ["O", 0.4396, 0.3178, 0.8072], ["O", 0.4118, 0.8545, 0.3003], ["O", 0.7625, 0.6285, 0.6579], ["O", 0.7984, 0.3993, 0.7771], ["Y", 0.7506, 0.8492, 0.4868], ["Y", 0.2417, 0.8742, 0.6028], ["Y", 0.4043, 0.766, 0.6978], ["O", 0.6782, 0.1522, 0.3835], ["O", 0.4901, 0.0071, 0.5833], ["O", 0.6733, 0.6851, 0.2087], ["Y", 0.0857, 0.8532, 0.7194], ["O", 0.8543, 0.7055, 0.3272], ["Y", 0.4972, 0.1003, 0.6686], ["O", 0.857, 0.7233, 0.8665], ["O", 0.2244, 0.7845, 0.9013], ["O", 0.2846, 0.4795, 0.4629], ["O", 0.5711, 0.3945, 0.5541], ["O", 0.9068, 0.1736, 0.4748], ["O", 0.5661, 0.864, 0.5105], ["Y", 0.8644, 0.1491, 0.6694], ["O", 0.0842, 0.4288, 0.5592], ["O", 0.4175, 0.3488, 0.698], ["O", 0.9879, 0.6257, 0.7248], ["O", 0.7097, 0.4309, 0.4163], ["O", 0.8046, 0.9211, 0.6546], ["Y", 0.9439, 0.9377, 0.3499], ["Y", 0.9209, 0.5868, 0.3705], ["O", 0.6112, 0.6947, 0.5804], ["O", 0.1052, 0.8923, 0.3822], ["Y", 0.5051, 0.2061, 0.4005], ["O", 0.8223, 0.405, 0.5184], ["O", 0.4763, 0.6121, 0.6868], ["Y", 0.6379, 0.9147, 0.5941], ["O", 0.0742, 0.2188, 0.6341], ["O", 0.9954, 0.3975, 0.6762], ["Y", 0.3471, 0.2065, 0.5351], ["O", 0.4382, 0.6224, 0.8442], ["O", 0.2392, 0.9565, 0.5227], ["O", 0.8472, 0.4001, 0.3156], ["O", 0.9095, 0.9274, 0.4301], ["O", 0.7174, 0.8684, 0.3251], ["O", 0.2599, 0.6092, 0.7535], ["O", 0.0517, 0.1768, 0.3535], ["O", 0.157, 0.3234, 0.775], ["Y", 0.7105, 0.5214, 0.4923], ["Y", 0.5708, 0.9312, 0.3584], ["Y", 0.0418, 0.5826, 0.5274], ["O", 0.2347, 0.445, 0.3642], ["Y", 0.6968, 0.769, 0.8303], ["O", 0.67, 0.3254, 0.6525], ["Y", 0.0163, 0.4147, 0.7593], ["H", 0.7576, 0.3189, 0.3243], ["H", 0.7423, 0.7523, 0.1861], ["H", 0.1102, 0.0091, 0.2519], ["H", 0.1629, 0.3936, 0.2301], ["H", 0.3132, 0.8486, 0.917], ["H", 0.4836, 0.3654, 0.8383], ["H", 0.4049, 0.561, 0.8733], ["H", 0.0166, 0.4956, 0.866]]}, "definitions": "The barrier for holes is the channel's valence edge less the insulator's, and that for electrons is the insulator's conduction edge less the channel's. By our own rule, the glass's valence edge passes over one filled level for every 20 anions, which in oxides usually puts it 0.2 to 0.7 eV under the highest, and with nitrogen can put it further. Its conduction edge passes over up to as many empty levels that are spread over fewer than ten atoms.", "notes_on_the_results": {"caveats": ["Half or more of this design's stacks partly crystallised, so its mean barriers aren't those of a wholly amorphous insulator."], "why_null": "The main method's barriers for holes are left null, as their mean misses the measurements on this pair by over 1 eV. So are any other method's that miss by as much, and any estimate that is made from them. Those for electrons share the same line-up and weren't compared, so they're doubtful too."}, "run_times": ["r²SCAN and HSE06 on the channel in our DFT code, 2 runs (3 to 12 atoms): 22 to 28 s each on 16 vCPUs (AMD EPYC, Intel Xeon).", "melt, quench and vibrations of the glass with PET-MAD, 6 runs (100 atoms): 794 to 1,457 s each on 4 vCPUs (AMD EPYC, Intel Xeon).", "r²SCAN relaxation of the glass in our DFT code, 6 runs (100 atoms): 71 to 793 s each on 16 vCPUs (AMD EPYC, Intel Xeon).", "levels of the glass in our DFT code, once with HSE06 and twice with dielectric-dependent PBE0, 6 runs (100 atoms): 268 to 374 s each on 16 vCPUs (AMD EPYC, Intel Xeon).", "melt and quench of the film with PET-MAD, 16 runs (122 atoms): 1,244 to 1,571 s each on 4 vCPUs (AMD EPYC).", "relaxation of the sheet on the film with PET-MAD and D3, 16 runs (158 atoms): 348 to 735 s each on 4 vCPUs (AMD EPYC).", "r²SCAN+rVV10 relaxation of the stack in our DFT code, 16 runs (158 atoms): 58 to 243 s each on 16 vCPUs (AMD EPYC, Intel Xeon)."]}